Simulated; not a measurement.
{"material": "amorphous Hf₀.₇Mg₀.₃O₁.₂₄N₀.₃₁ on SiGe", "family": "amorphous insulators on silicon, germanium and other cubic channels", "design": {"channel": "SiGe", "host": "Hf", "guest": "Mg", "share": 0.3, "nitrogen": 0.2}, "what": "one periodic stack of amorphous Hf₀.₇Mg₀.₃O₁.₂₄N₀.₃₁ and SiGe(001), with two interfaces", "formula": "Hf35Mg15Ge44N18O74Si44", "method": "A stack is periodic, with two abrupt interfaces on SiGe(001), and has no native oxide, interlayer, hydrogen or fixed charge. The insulator has just enough extra anions to take the electrons of the faces' cut bonds. The channel is an unstrained, ordered cell of eight atoms, and not a random alloy. The insulator was melted and quenched between the faces by the learned potential PET-MAD, with every mass set to 25 u, under restraints that keep the channel whole, its back bonds free of anions, the anions apart and the film unpolarised. Then r²SCAN relaxed it for up to about eight steps at one k-point, with the channel's inner planes held, and lined up the two sides by the potentials at their atoms. The insulator's edges are medians over 6 cells of the glass alone, which PET-MAD quenched and r²SCAN relaxed. They are from PBE0 with 1/ε∞ of exact exchange, in one snapshot of PET-MAD's zero-point and 300 K vibrations. The channel's edges are HSE06's at r²SCAN's lattice, with the valence edge raised as spin–orbit coupling raises r²SCAN's. The code is our DFT code, but for the channel's lattice and spin–orbit shift and the glass's ε∞, which are VASP's.", "check_against_measurements": {"summary": "This method failed its check, against internal photoemission from one group on 12 channels and photoemission from seven groups on silicon. Between channels, a change in the insulator's conduction edge over the channel's valence edge was 0.68 eV off (root mean square), where 0.5 was allowed and predicting no change gives 0.70. A change of insulator was 0.69 eV off for electrons, against 0.64, and 0.87 for holes, against 0.92. Without silica, both were about twice as far off as predicting no change. Against internal photoemission, the conduction edges of insulators other than silica lay 0.5 eV too low on silicon, on average, and 0.5 eV too high on germanium. Barriers for holes were 0.7 eV too high on average, and Al₂O₃'s and HfO₂'s on silicon 0.9 to 2.3 eV too high. Nine of the alloy channels weren't compared, SiGe among them. The channel's gap, which the barrier for electrons subtracts, is unchecked, as are the density, the permittivity and the bonds.", "properties": {}}, "caveats": ["The potential feels no long-range field, and it sets where the ions near the interface end up, and so the interface's dipole. Melting eight pairs again in r²SCAN moved their mean barriers by up to 0.7 eV, and the standard errors leave that out.", "A stack has a gap if r²SCAN gives it over 0.3 eV at its one k-point. The others are averaged in, and the mean is unsound if they are the majority.", "By our own rule, a cell is partly crystallised if its cations' strongest Bragg peak is over half a perfect crystal's. Glassy ones have 0.15 to 0.4 of it, and some lie between.", "The hybrid's gaps of these glasses can miss those of real films by about 2 eV either way. Silica's is 9.9 eV against a measured 8.9 (Afanas'ev and Stesmans, 2000)."], "this_stack": {"electron_barrier_ev": 2.734, "hole_barrier_ev": 1.155, "r2scan_gap_at_one_k_point_ev": 0.242}, "mean_of_all_stacks": {"electron_barrier_ev": 1.957, "hole_barrier_ev": 1.932, "percent_with_a_gap": 70.0}, "partly_crystallised": false, "strongest_bragg_peak_of_the_cations": 0.167, "mean_atom_of_the_channel_faces": {"bonds_to_insulator_anions": 1.75, "bonds_to_insulator_cations": 0.062, "bonds_along_the_face": 0.0, "share_with_under_four_bonds": 0.312}, "largest_force_left_ev_angstrom": 0.089, "quench_ps": 13.8, "structure_from_learned_potential": {"lattice_angstrom": [[11.106, 0.0, 0.0], [0.0, 11.106, 0.0], [0.0, 0.0, 31.384]], "sites_fractional": [["Si", 0.9936, 0.9886, 0.451], ["Ge", 0.2801, 0.282, 0.4445], ["Si", 0.0183, 0.5108, 0.4441], ["Ge", 0.2316, 0.7195, 0.44], ["Si", 0.5207, 0.0025, 0.4429], ["Ge", 0.7366, 0.2238, 0.4339], ["Si", 0.5072, 0.4896, 0.435], ["Ge", 0.7128, 0.7139, 0.4514], ["Si", 0.1236, 0.3744, 0.3985], ["Ge", 0.3805, 0.1213, 0.4013], ["Si", 0.1133, 0.8705, 0.4018], ["Ge", 0.3772, 0.6158, 0.3948], ["Si", 0.6243, 0.3675, 0.3917], ["Ge", 0.8859, 0.1054, 0.3972], ["Si", 0.621, 0.8581, 0.3997], ["Ge", 0.8699, 0.6231, 0.4033], ["Si", 0.0027, 0.2449, 0.3552], ["Ge", 0.2432, 0.998, 0.3574], ["Si", 0.9967, 0.7465, 0.3561], ["Ge", 0.2431, 0.4966, 0.3524], ["Si", 0.4972, 0.243, 0.3526], ["Ge", 0.7437, 0.9911, 0.3547], ["Si", 0.4988, 0.7468, 0.3534], ["Ge", 0.752, 0.5009, 0.3537], ["Si", 0.1223, 0.125, 0.3096], ["Ge", 0.3778, 0.375, 0.3096], ["Si", 0.1223, 0.625, 0.3096], ["Ge", 0.3778, 0.875, 0.3096], ["Si", 0.6223, 0.125, 0.3096], ["Ge", 0.8778, 0.375, 0.3096], ["Si", 0.6223, 0.625, 0.3096], ["Ge", 0.8778, 0.875, 0.3096], ["Si", 0.0027, 0.0, 0.2654], ["Ge", 0.2472, 0.25, 0.2654], ["Si", 0.0027, 0.5, 0.2654], ["Ge", 0.2472, 0.75, 0.2654], ["Si", 0.5027, 0.0, 0.2654], ["Ge", 0.7472, 0.25, 0.2654], ["Si", 0.5027, 0.5, 0.2654], ["Ge", 0.7472, 0.75, 0.2654], ["Si", 0.1223, 0.375, 0.2212], ["Ge", 0.3778, 0.125, 0.2212], ["Si", 0.1223, 0.875, 0.2212], ["Ge", 0.3778, 0.625, 0.2212], ["Si", 0.6223, 0.375, 0.2212], ["Ge", 0.8778, 0.125, 0.2212], ["Si", 0.6223, 0.875, 0.2212], ["Ge", 0.8778, 0.625, 0.2212], ["Si", 0.0027, 0.25, 0.1769], ["Ge", 0.2472, 0.0, 0.1769], ["Si", 0.0027, 0.75, 0.1769], ["Ge", 0.2472, 0.5, 0.1769], ["Si", 0.5027, 0.25, 0.1769], ["Ge", 0.7472, 0.0, 0.1769], ["Si", 0.5027, 0.75, 0.1769], ["Ge", 0.7472, 0.5, 0.1769], ["Si", 0.1223, 0.125, 0.1327], ["Ge", 0.3778, 0.375, 0.1327], ["Si", 0.1223, 0.625, 0.1327], ["Ge", 0.3778, 0.875, 0.1327], ["Si", 0.6223, 0.125, 0.1327], ["Ge", 0.8778, 0.375, 0.1327], ["Si", 0.6223, 0.625, 0.1327], ["Ge", 0.8778, 0.875, 0.1327], ["Si", 0.0031, 0.998, 0.0856], ["Ge", 0.2408, 0.2566, 0.0891], ["Si", 0.9944, 0.5122, 0.0871], ["Ge", 0.2505, 0.7471, 0.0873], ["Si", 0.5015, 0.0001, 0.0907], ["Ge", 0.7548, 0.2464, 0.0887], ["Si", 0.5003, 0.507, 0.0874], ["Ge", 0.7459, 0.7504, 0.0852], ["Si", 0.1165, 0.3845, 0.0451], ["Ge", 0.3826, 0.1356, 0.0503], ["Si", 0.1278, 0.8706, 0.0415], ["Ge", 0.3868, 0.6377, 0.038], ["Si", 0.633, 0.3834, 0.0492], ["Ge", 0.8861, 0.129, 0.0397], ["Si", 0.6066, 0.8767, 0.0433], ["Ge", 0.8983, 0.6551, 0.0371], ["Si", 0.0116, 0.2632, 0.9957], ["Ge", 0.2873, 0.9815, 0.009], ["Si", 0.0784, 0.7702, 0.9762], ["Ge", 0.22, 0.537, 0.0032], ["Si", 0.5123, 0.2569, 0.0093], ["Ge", 0.7134, 0.0281, 0.0029], ["Si", 0.4741, 0.7923, 0.9889], ["Ge", 0.7574, 0.5129, 0.0047], ["Hf", 0.8228, 0.0903, 0.8002], ["O", 0.0591, 0.1686, 0.6534], ["O", 0.71, 0.2541, 0.909], ["O", 0.7347, 0.4756, 0.864], ["O", 0.9854, 0.7889, 0.6981], ["Mg", 0.3337, 0.975, 0.9039], ["N", 0.596, 0.5842, 0.4649], ["O", 0.2268, 0.977, 0.5406], ["N", 0.8354, 0.2742, 0.8215], ["O", 0.8651, 0.9153, 0.7761], ["O", 0.3718, 0.7056, 0.7841], ["Hf", 0.2068, 0.6796, 0.8008], ["Hf", 0.4876, 0.4597, 0.6681], ["O", 0.0217, 0.2891, 0.7316], ["O", 0.3711, 0.5572, 0.637], ["N", 0.2422, 0.2726, 0.4998], ["O", 0.6746, 0.4185, 0.5454], ["O", 0.913, 0.3457, 0.9713], ["Hf", 0.6481, 0.3111, 0.6015], ["O", 0.7195, 0.6763, 0.5483], ["Hf", 0.5333, 0.0163, 0.8298], ["N", 0.1063, 0.0159, 0.7353], ["O", 0.7247, 0.7549, 0.7149], ["O", 0.5591, 0.1561, 0.7202], ["O", 0.6048, 0.1511, 0.9854], ["O", 0.4719, 0.9528, 0.4874], ["O", 0.1773, 0.6667, 0.8654], ["Hf", 0.7801, 0.0862, 0.903], ["O", 0.9775, 0.4469, 0.4889], ["O", 0.3561, 0.0861, 0.6647], ["Hf", 0.1115, 0.8843, 0.5835], ["Mg", 0.1135, 0.3105, 0.6178], ["O", 0.8798, 0.4799, 0.5831], ["O", 0.4723, 0.3636, 0.7996], ["Mg", 0.8976, 0.5626, 0.8394], ["N", 0.0621, 0.8718, 0.9386], ["O", 0.6087, 0.1004, 0.6279], ["N", 0.4347, 0.3189, 0.97], ["O", 0.8371, 0.0134, 0.669], ["O", 0.5951, 0.8697, 0.8003], ["O", 0.6569, 0.7426, 0.8701], ["Hf", 0.8256, 0.8167, 0.5289], ["O", 0.9773, 0.441, 0.885], ["N", 0.9305, 0.7487, 0.86], ["O", 0.7018, 0.4125, 0.7676], ["Hf", 0.8236, 0.8227, 0.6721], ["Hf", 0.1937, 0.0669, 0.7997], ["O", 0.5336, 0.2104, 0.55], ["Hf", 0.6844, 0.1321, 0.5251], ["N", 0.7816, 0.2739, 0.6543], ["O", 0.019, 0.0415, 0.5726], ["O", 0.8156, 0.1697, 0.7393], ["Hf", 0.8748, 0.3523, 0.7604], ["O", 0.7073, 0.8167, 0.6236], ["Hf", 0.375, 0.8633, 0.5339], ["O", 0.6287, 0.1641, 0.8083], ["O", 0.4477, 0.8802, 0.8684], ["Hf", 0.788, 0.8073, 0.8281], ["N", 0.783, 0.2514, 0.4869], ["O", 0.0002, 0.1063, 0.8134], ["Hf", 0.0874, 0.8267, 0.8716], ["N", 0.3808, 0.0763, 0.8013], ["Hf", 0.6519, 0.3463, 0.8259], ["N", 0.3743, 0.8982, 0.9701], ["Mg", 0.6179, 0.9408, 0.5979], ["Mg", 0.7164, 0.6475, 0.6106], ["O", 0.5469, 0.5712, 0.7127], ["Hf", 0.6993, 0.1358, 0.6835], ["O", 0.0854, 0.6773, 0.7548], ["O", 0.4108, 0.3769, 0.7191], ["O", 0.9061, 0.9003, 0.4778], ["O", 0.1225, 0.6653, 0.6399], ["O", 0.4227, 0.3861, 0.4599], ["Hf", 0.1656, 0.3657, 0.7608], ["O", 0.5528, 0.7404, 0.9499], ["Hf", 0.007, 0.2722, 0.8471], ["Hf", 0.0278, 0.8608, 0.7565], ["O", 0.8665, 0.5039, 0.7153], ["O", 0.626, 0.1031, 0.456], ["N", 0.7226, 0.5193, 0.9504], ["Hf", 0.3677, 0.436, 0.8547], ["Mg", 0.0774, 0.0589, 0.9255], ["O", 0.4225, 0.4822, 0.5459], ["Hf", 0.3225, 0.6037, 0.5808], ["O", 0.007, 0.4275, 0.7985], ["N", 0.7892, 0.2091, 0.5701], ["Mg", 0.4093, 0.3199, 0.5237], ["N", 0.1284, 0.6259, 0.9667], ["Hf", 0.1417, 0.1392, 0.536], ["O", 0.4526, 0.9719, 0.5802], ["Hf", 0.0497, 0.603, 0.6933], ["Mg", 0.9097, 0.1266, 0.6136], ["Mg", 0.6127, 0.6033, 0.9072], ["O", 0.4823, 0.3032, 0.629], ["O", 0.1152, 0.1979, 0.9661], ["O", 0.1726, 0.2541, 0.8215], ["O", 0.5802, 0.0559, 0.8961], ["Mg", 0.9662, 0.1348, 0.7085], ["O", 0.2454, 0.409, 0.9001], ["Mg", 0.2677, 0.2796, 0.9434], ["Hf", 0.5811, 0.5702, 0.5298], ["O", 0.874, 0.6456, 0.6442], ["Hf", 0.4351, 0.2214, 0.7578], ["O", 0.9483, 0.1639, 0.8993], ["O", 0.511, 0.335, 0.8754], ["O", 0.2533, 0.2093, 0.745], ["O", 0.1713, 0.4909, 0.7169], ["Hf", 0.8377, 0.4484, 0.6525], ["N", 0.6568, 0.4825, 0.6328], ["O", 0.0356, 0.2908, 0.5563], ["O", 0.1303, 0.5991, 0.4585], ["N", 0.7695, 0.9883, 0.8514], ["O", 0.7201, 0.9582, 0.5438], ["O", 0.3535, 0.1457, 0.9153], ["Hf", 0.8593, 0.3498, 0.5357], ["O", 0.2569, 0.2036, 0.5876], ["O", 0.7477, 0.9695, 0.9508], ["N", 0.971, 0.7687, 0.565], ["Mg", 0.6013, 0.8732, 0.9106], ["O", 0.2547, 0.7702, 0.574], ["O", 0.069, 0.0837, 0.4785], ["O", 0.5802, 0.6022, 0.7943], ["Hf", 0.5016, 0.7314, 0.8287], ["Hf", 0.013, 0.6054, 0.5951], ["O", 0.1722, 0.0027, 0.8757], ["O", 0.4545, 0.5845, 0.8701], ["O", 0.2703, 0.4905, 0.8014], ["Hf", 0.1872, 0.0586, 0.6786], ["Hf", 0.4188, 0.1342, 0.6099], ["O", 0.2981, 0.7677, 0.4863], ["Mg", 0.4392, 0.5202, 0.7615], ["O", 0.8169, 0.6531, 0.7925], ["O", 0.161, 0.5231, 0.5659], ["Hf", 0.5158, 0.2159, 0.9223], ["Mg", 0.124, 0.5381, 0.9061], ["O", 0.0237, 0.4508, 0.6459], ["O", 0.1476, 0.9257, 0.642], ["Hf", 0.8182, 0.3988, 0.917], ["Hf", 0.7013, 0.6, 0.7467], ["O", 0.4701, 0.7074, 0.5537], ["Mg", 0.1314, 0.4104, 0.5204], ["N", 0.151, 0.862, 0.8071]]}, "structure_after_r2scan": {"lattice_angstrom": [[11.106, 0.0, 0.0], [0.0, 11.106, 0.0], [0.0, 0.0, 31.384]], "sites_fractional": [["Si", 0.9939, 0.993, 0.4522], ["Ge", 0.2806, 0.2879, 0.4462], ["Si", 0.0187, 0.5152, 0.4446], ["Ge", 0.2322, 0.7252, 0.4415], ["Si", 0.522, 0.006, 0.4442], ["Ge", 0.7354, 0.2279, 0.4363], ["Si", 0.5067, 0.4928, 0.4364], ["Ge", 0.7123, 0.7158, 0.4541], ["Si", 0.1237, 0.3762, 0.3987], ["Ge", 0.3792, 0.1242, 0.4023], ["Si", 0.114, 0.8741, 0.4017], ["Ge", 0.3768, 0.6201, 0.3951], ["Si", 0.6244, 0.3691, 0.3923], ["Ge", 0.8839, 0.1089, 0.3976], ["Si", 0.622, 0.8597, 0.4003], ["Ge", 0.8685, 0.6257, 0.4032], ["Si", 0.0027, 0.2463, 0.3555], ["Ge", 0.2444, 0.9995, 0.3574], ["Si", 0.9969, 0.7474, 0.3567], ["Ge", 0.244, 0.4978, 0.353], ["Si", 0.4974, 0.244, 0.3535], ["Ge", 0.7432, 0.9917, 0.3553], ["Si", 0.5003, 0.7495, 0.3538], ["Ge", 0.7521, 0.5015, 0.3542], ["Si", 0.1223, 0.125, 0.3096], ["Ge", 0.3778, 0.375, 0.3096], ["Si", 0.1223, 0.625, 0.3096], ["Ge", 0.3778, 0.875, 0.3096], ["Si", 0.6223, 0.125, 0.3096], ["Ge", 0.8778, 0.375, 0.3096], ["Si", 0.6223, 0.625, 0.3096], ["Ge", 0.8778, 0.875, 0.3096], ["Si", 0.0027, 0.0, 0.2654], ["Ge", 0.2472, 0.25, 0.2654], ["Si", 0.0027, 0.5, 0.2654], ["Ge", 0.2472, 0.75, 0.2654], ["Si", 0.5027, 0.0, 0.2654], ["Ge", 0.7472, 0.25, 0.2654], ["Si", 0.5027, 0.5, 0.2654], ["Ge", 0.7472, 0.75, 0.2654], ["Si", 0.1223, 0.375, 0.2212], ["Ge", 0.3778, 0.125, 0.2212], ["Si", 0.1223, 0.875, 0.2212], ["Ge", 0.3778, 0.625, 0.2212], ["Si", 0.6223, 0.375, 0.2212], ["Ge", 0.8778, 0.125, 0.2212], ["Si", 0.6223, 0.875, 0.2212], ["Ge", 0.8778, 0.625, 0.2212], ["Si", 0.0027, 0.25, 0.1769], ["Ge", 0.2472, 0.0, 0.1769], ["Si", 0.0027, 0.75, 0.1769], ["Ge", 0.2472, 0.5, 0.1769], ["Si", 0.5027, 0.25, 0.1769], ["Ge", 0.7472, 0.0, 0.1769], ["Si", 0.5027, 0.75, 0.1769], ["Ge", 0.7472, 0.5, 0.1769], ["Si", 0.1223, 0.125, 0.1327], ["Ge", 0.3778, 0.375, 0.1327], ["Si", 0.1223, 0.625, 0.1327], ["Ge", 0.3778, 0.875, 0.1327], ["Si", 0.6223, 0.125, 0.1327], ["Ge", 0.8778, 0.375, 0.1327], ["Si", 0.6223, 0.625, 0.1327], ["Ge", 0.8778, 0.875, 0.1327], ["Si", 0.0014, 0.9995, 0.086], ["Ge", 0.2401, 0.2573, 0.0897], ["Si", 0.9932, 0.515, 0.0873], ["Ge", 0.2512, 0.7464, 0.0878], ["Si", 0.4997, 0.0004, 0.0906], ["Ge", 0.7549, 0.2467, 0.0892], ["Si", 0.5018, 0.5048, 0.0884], ["Ge", 0.7469, 0.7497, 0.086], ["Si", 0.1158, 0.3853, 0.0458], ["Ge", 0.3836, 0.1416, 0.0503], ["Si", 0.1279, 0.8724, 0.0432], ["Ge", 0.3922, 0.6367, 0.0389], ["Si", 0.6359, 0.3846, 0.0498], ["Ge", 0.885, 0.1303, 0.0394], ["Si", 0.6102, 0.8767, 0.0443], ["Ge", 0.9008, 0.6599, 0.0367], ["Si", 0.0079, 0.2685, 0.9968], ["Ge", 0.2939, 0.9789, 0.012], ["Si", 0.0875, 0.7787, 0.9773], ["Ge", 0.2166, 0.5457, 0.007], ["Si", 0.5157, 0.2603, 0.0102], ["Ge", 0.7124, 0.0292, 0.0037], ["Si", 0.4798, 0.7916, 0.991], ["Ge", 0.7614, 0.5133, 0.0055], ["Hf", 0.819, 0.096, 0.8009], ["O", 0.0588, 0.175, 0.655], ["O", 0.7048, 0.257, 0.912], ["O", 0.7296, 0.4804, 0.8661], ["O", 0.9855, 0.7919, 0.6995], ["Mg", 0.3274, 0.9806, 0.9016], ["N", 0.5943, 0.5869, 0.4664], ["O", 0.2262, 0.9828, 0.5419], ["N", 0.8296, 0.2798, 0.823], ["O", 0.8645, 0.9209, 0.7781], ["O", 0.3689, 0.7062, 0.7853], ["Hf", 0.2043, 0.6806, 0.802], ["Hf", 0.4865, 0.4669, 0.6694], ["O", 0.0193, 0.2919, 0.7335], ["O", 0.3695, 0.5636, 0.6385], ["N", 0.2413, 0.2794, 0.5011], ["O", 0.675, 0.4251, 0.5463], ["O", 0.9082, 0.353, 0.9739], ["Hf", 0.6455, 0.3185, 0.6032], ["O", 0.7186, 0.6831, 0.5492], ["Hf", 0.5319, 0.0191, 0.8306], ["N", 0.1046, 0.0199, 0.7375], ["O", 0.7265, 0.762, 0.7165], ["O", 0.5581, 0.157, 0.7217], ["O", 0.6041, 0.1517, 0.9871], ["O", 0.4715, 0.9562, 0.4883], ["O", 0.1703, 0.6708, 0.8669], ["Hf", 0.7749, 0.09, 0.9041], ["O", 0.9783, 0.4524, 0.4892], ["O", 0.355, 0.0921, 0.6657], ["Hf", 0.111, 0.8914, 0.5854], ["Mg", 0.1118, 0.3166, 0.6191], ["O", 0.8797, 0.4851, 0.5845], ["O", 0.4674, 0.3703, 0.801], ["Mg", 0.8957, 0.5674, 0.8407], ["N", 0.0768, 0.8812, 0.9396], ["O", 0.6074, 0.1055, 0.6292], ["N", 0.4363, 0.3227, 0.9716], ["O", 0.839, 0.019, 0.6706], ["O", 0.5923, 0.8725, 0.8009], ["O", 0.6545, 0.7468, 0.8711], ["Hf", 0.8256, 0.8224, 0.5308], ["O", 0.974, 0.4458, 0.8869], ["N", 0.9259, 0.7533, 0.863], ["O", 0.6988, 0.4177, 0.7685], ["Hf", 0.8248, 0.8272, 0.6731], ["Hf", 0.1912, 0.0706, 0.802], ["O", 0.533, 0.2158, 0.5513], ["Hf", 0.684, 0.137, 0.5274], ["N", 0.7767, 0.2812, 0.6562], ["O", 0.0184, 0.0485, 0.5741], ["O", 0.8128, 0.175, 0.7406], ["Hf", 0.8717, 0.3576, 0.7613], ["O", 0.7069, 0.8228, 0.6252], ["Hf", 0.3744, 0.8689, 0.5361], ["O", 0.621, 0.1712, 0.809], ["O", 0.4441, 0.8826, 0.8694], ["Hf", 0.7861, 0.813, 0.8293], ["N", 0.7846, 0.2547, 0.4885], ["O", 0.9953, 0.1136, 0.8151], ["Hf", 0.0832, 0.8311, 0.8715], ["N", 0.3789, 0.0813, 0.8038], ["Hf", 0.6474, 0.3523, 0.8264], ["N", 0.3805, 0.8977, 0.9739], ["Mg", 0.6172, 0.9458, 0.5994], ["Mg", 0.7164, 0.6545, 0.6116], ["O", 0.5464, 0.5782, 0.7136], ["Hf", 0.6981, 0.1392, 0.6849], ["O", 0.0843, 0.6797, 0.7562], ["O", 0.4142, 0.3801, 0.7201], ["O", 0.9078, 0.9052, 0.4792], ["O", 0.1228, 0.6699, 0.6412], ["O", 0.4206, 0.391, 0.4604], ["Hf", 0.1635, 0.3678, 0.7621], ["O", 0.555, 0.74, 0.9515], ["Hf", 0.0031, 0.2777, 0.8477], ["Hf", 0.0263, 0.8641, 0.7577], ["O", 0.8647, 0.5094, 0.7167], ["O", 0.6258, 0.1074, 0.4569], ["N", 0.723, 0.5221, 0.9518], ["Hf", 0.3633, 0.4395, 0.8563], ["Mg", 0.0782, 0.0685, 0.9245], ["O", 0.4218, 0.488, 0.5476], ["Hf", 0.3218, 0.6105, 0.5824], ["O", 0.0026, 0.4312, 0.8002], ["N", 0.7881, 0.2156, 0.5715], ["Mg", 0.4055, 0.3243, 0.5273], ["N", 0.1304, 0.6316, 0.9692], ["Hf", 0.1405, 0.1438, 0.5375], ["O", 0.4521, 0.9775, 0.5812], ["Hf", 0.0498, 0.6067, 0.6949], ["Mg", 0.9077, 0.1312, 0.6154], ["Mg", 0.6142, 0.604, 0.9071], ["O", 0.4798, 0.3098, 0.6301], ["O", 0.1117, 0.2048, 0.9672], ["O", 0.1706, 0.2598, 0.8233], ["O", 0.5756, 0.0583, 0.8977], ["Mg", 0.9644, 0.1373, 0.7102], ["O", 0.2441, 0.4151, 0.9035], ["Mg", 0.2673, 0.2847, 0.9458], ["Hf", 0.5803, 0.5749, 0.532], ["O", 0.8734, 0.6512, 0.6454], ["Hf", 0.4359, 0.2253, 0.7594], ["O", 0.9425, 0.1704, 0.9012], ["O", 0.5051, 0.3374, 0.8769], ["O", 0.2541, 0.2132, 0.7465], ["O", 0.1709, 0.4939, 0.7186], ["Hf", 0.8369, 0.454, 0.6537], ["N", 0.6555, 0.4896, 0.6335], ["O", 0.0353, 0.2968, 0.5575], ["O", 0.1284, 0.6064, 0.4578], ["N", 0.7632, 0.9945, 0.8521], ["O", 0.7208, 0.9638, 0.5456], ["O", 0.3469, 0.1458, 0.9192], ["Hf", 0.8593, 0.3564, 0.5374], ["O", 0.2582, 0.2103, 0.5874], ["O", 0.7457, 0.9712, 0.9516], ["N", 0.97, 0.776, 0.5671], ["Mg", 0.5945, 0.8745, 0.9116], ["O", 0.2536, 0.7774, 0.5758], ["O", 0.0704, 0.0888, 0.4787], ["O", 0.5801, 0.6061, 0.7953], ["Hf", 0.4996, 0.734, 0.8291], ["Hf", 0.0132, 0.6113, 0.5967], ["O", 0.1679, 0.0135, 0.8736], ["O", 0.451, 0.5877, 0.8708], ["O", 0.2632, 0.4937, 0.8039], ["Hf", 0.1865, 0.066, 0.6808], ["Hf", 0.4185, 0.14, 0.6113], ["O", 0.2973, 0.7699, 0.4881], ["Mg", 0.4391, 0.5247, 0.7624], ["O", 0.8146, 0.6585, 0.7942], ["O", 0.1608, 0.5308, 0.5665], ["Hf", 0.511, 0.2175, 0.923], ["Mg", 0.1204, 0.5417, 0.9075], ["O", 0.0229, 0.4568, 0.6473], ["O", 0.145, 0.9344, 0.6439], ["Hf", 0.8142, 0.4008, 0.9174], ["Hf", 0.7011, 0.6057, 0.7474], ["O", 0.4693, 0.7137, 0.5557], ["Mg", 0.1306, 0.4158, 0.522], ["N", 0.1488, 0.864, 0.8085]]}, "definitions": "The barrier for holes is the channel's valence edge less the insulator's, and that for electrons is the insulator's conduction edge less the channel's. By our own rule, the glass's valence edge passes over one filled level for every 20 anions, which in oxides usually puts it 0.2 to 0.7 eV under the highest, and with nitrogen can put it further. Its conduction edge passes over up to as many empty levels that are spread over fewer than ten atoms.", "run_times": ["r²SCAN and HSE06 on the channel's crystal in our DFT code (8 atoms): 40 s on 16 vCPUs (AMD EPYC).", "melt, quench and vibrations of the glass with PET-MAD, 6 runs (109 atoms): 2,647 to 2,708 s each on 4 vCPUs (AMD EPYC).", "r²SCAN relaxation of the glass in our DFT code, 6 runs (109 atoms): 307 to 962 s each on 16 vCPUs (AMD EPYC, Intel Xeon).", "levels of the glass in our DFT code, once with HSE06 and twice with dielectric-dependent PBE0, 6 runs (109 atoms): 606 to 1,648 s each on 16 vCPUs (AMD EPYC, Intel Xeon).", "melt and quench of the insulator on the channel with PET-MAD, 10 runs (230 atoms): 493 to 1,483 s each on 16 vCPUs (AMD EPYC, Intel Xeon).", "r²SCAN relaxation of the stack in our DFT code, 10 runs (230 atoms): 361 to 1,112 s each on 16 vCPUs (AMD EPYC, Intel Xeon)."]}